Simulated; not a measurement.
{"formula": "Mg3Sb", "space_group": "I4/mmm", "property": "Bader charges", "method": {"name": "r²SCAN, with Bader's analysis of the density", "program": "our DFT code", "known_error": "In our tests on over 100 crystals, our DFT code's and VASP's mean charges of an element differed by 0.01 e in the median, and by about 0.3 e at most, in perchlorates, where our DFT code's match a calculation with all the electrons."}, "notes": ["Sites are numbered by element in the order of the structure's list, and are given only where an element's atoms differ by 0.05 e or more.", "A Bader charge is not an oxidation state: in a salt it's usually smaller, and in an alloy it also counts how the atoms share the space.", "Our own script averages the atoms' charges, and gives any maximum of the density on a bond between two like atoms of a non-metal or metalloid to those atoms.", "Electrons between the atoms, as in an electride, count as an atom's unless the density has a maximum there.", "The values leave out spin–orbit coupling."], "caution": "The crystal's structure or ground state is in some doubt; see the notes after the results.", "values": {"mean_charges_e": {"Mg": 0.93, "Sb": -2.78}, "charges_of_unlike_sites_e": {"Mg1": 1.14, "Mg2": 0.6, "Mg3": 1.05}, "mean_basin_volumes_Å3": {"Mg": 13.3, "Sb": 50.8}}, "structure": {"cell": {"a": 4.305, "c": 19.576}, "sites": [["Mg", "4c", 0, 0.5, 0], ["Mg", "4d", 0, 0.5, 0.25], ["Mg", "4e", 0, 0, 0.1264], ["Sb", "4e", 0, 0, 0.3867]], "relaxed_in": "r²SCAN", "starting_structure": "a calculated one from the Alexandria database"}, "ground_state": {"method": "r²SCAN", "program": "our DFT code", "energy_above_hull_meV_per_atom": 143, "magnetic_order": "none"}, "notes_on_the_results": {"notes": ["The remaining notes are on the crystal's structure and ground state.", "Another structure of this formula, one from the Materials Project in space group Pm-3m, lies 8 meV per atom below the crystal."]}, "run_times": {"this_property": ["Our DFT code, r²SCAN single point with Bader charges (8 atoms, 512 k-points): 18 s on 4 vCPUs (AMD EPYC)."]}}